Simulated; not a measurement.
{"formula": "RbCoF3", "space_group": "Pm-3m", "property": "magnetocrystalline anisotropy and orbital moments", "method": {"name": "r²SCAN with spin–orbit coupling, by second variation with a local stand-in for r²SCAN's exchange–correlation kernel in the spins' response", "program": "dft", "known_error": "On insulators with first-row d³ or high-spin d⁵ ions in our tests, it missed the measured anisotropy by up to 0.35 meV per magnetic atom."}, "notes": ["The finest k-mesh has 2,744 points, with 86 empty bands and a smearing of 0.1 eV.", "In the calculated order, spins are opposed in all of the Co–Co pairs at 4.12 Å and in none at 5.83 Å. The real crystal's pattern can be another.", "The remaining notes are on the crystal's structure and ground state.", "In our tests on five chlorides and bromides, the gap in r²SCAN with a U was up to 1.5 eV too narrow. We have tested no fluoride, whose gap may be several eV too narrow.", "r²SCAN+U can choose the wrong magnetic order, or give one to a crystal that really has none."], "caution": "Some of these results are doubtful; see the notes after them.", "structure": {"cell": {"a": 4.123}, "sites": [["Rb", "1a", 0, 0, 0], ["Co", "1b", 0.5, 0.5, 0.5], ["F", "3c", 0, 0.5, 0.5]], "relaxed_in": "r²SCAN+U (U = 2.3 eV on Co)", "starting_structure": "a calculated one from the Materials Cloud three-dimensional crystals database, as copied in the data set Massive Atomic Diversity"}, "values": {"anisotropy_constant_MJ_per_m3": null}, "ground_state": {"method": "r²SCAN+U", "program": "dft", "energy_above_hull_meV_per_atom": 0, "magnetic_order": "antiferromagnetic"}, "notes_on_the_results": {"notes": ["None of the figures below is given as a value, since r²SCAN loses the gap that the crystal has in its ground state.", "Spin–orbit coupling is added to the collinear state by second variation. In r²SCAN the spin moments within atomic spheres are Co ±2.59 μB. This calculation leaves out the U, so its moments and gap differ from the ground state's.", "The easy axis comes out as [111]. Spins at right angles to it, along [1 −1 0], cost 10.50 meV per magnetic atom more, so K = 24.01 MJ/m³, to within about 28.46 from the k-points and their smearing. The order has less symmetry than the crystal, and these directions are for one of its domains.", "Orbital moments within atomic spheres, in second variation, with the spins along [111] and then along [1 −1 0], and positive where parallel to the atom's spin: Co 0.645 and 0.104 μB."]}, "run_times": {"this_property": ["r²SCAN single point with force-theorem magnetic anisotropy (10 atoms, 4×4×4 k-mesh, spin-polarised): 20 s on 4 vCPUs (AMD EPYC).", "r²SCAN single point with force-theorem magnetic anisotropy, 2 runs (10 atoms, 7×7×7 k-mesh, spin-polarised): 21 s and 33 s (14×14×14 k-mesh for the non-self-consistent bands) on 16 vCPUs (AMD EPYC).", "pymatgen, Ewald sums of magnetic dipoles: 1 s on 4 vCPUs (AMD EPYC).", "Together these used 16 vCPU-minutes."]}}